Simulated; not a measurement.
{"formula": "Ti2Co3Ga2", "space_group": "R-3m", "property": "magnetic ordering temperature, exchange couplings and magnons", "method": {"name": "r²SCAN linear response, with a classical Monte Carlo", "program": "The DFT code and UppASD 6.0.2"}, "notes": ["The spins are turned slightly, with all the electrons free to relax, and the energy is mapped on E = −Σ J e·e over pairs of unit vectors, so a positive J favours parallel spins.", "The Curie–Weiss temperature is much rougher than an ordering temperature, and can have the wrong sign where couplings compete.", "A coupling's neighbours are the number of such pairs that an atom of its first site has, on average.", "An element's sites are numbered as they come in the structure.", "The remaining notes are on the crystal's structure and ground state.", "r²SCAN puts the magnetic metals Cr, Fe and Co too low in energy beside many of their compounds, so one that has been made can seem unstable, most of all where that element is among its competing phases.", "r²SCAN can give a metal moments that are too large, or that the real one lacks, and can choose the wrong order."], "caution": "Some of these results are doubtful; see the notes after them.", "values": {"neel_temperature_K": 118, "mean_field_temperature_K": 151, "curie_weiss_temperature_K": -18, "model_keeps_the_order": true, "magnon_bandwidth_meV": 287, "fastest_magnon_speed_km_per_s": 66, "slowest_magnon_speed_km_per_s": 53, "mean_spins_with_what_they_induce_μB": {"Co1": 0.54, "Co2": 0.3}, "chief_couplings": [{"pair": "Co1–Co2", "distance_Å": 2.8, "neighbours": 6, "spins": "parallel", "J_meV": 5.59}, {"pair": "Co1–Co2", "distance_Å": 4.88, "neighbours": 2, "spins": "opposed", "J_meV": 1.4}, {"pair": "Co1–Co2", "distance_Å": 4.99, "neighbours": 6, "spins": "parallel", "J_meV": -1.34}, {"pair": "Co1–Co2", "distance_Å": 6.4, "neighbours": 12, "spins": "opposed", "J_meV": -1.93}, {"pair": "Co2–Co2", "distance_Å": 3.76, "neighbours": 3, "spins": "parallel", "J_meV": -1.75}, {"pair": "Co2–Co2", "distance_Å": 4.14, "neighbours": 6, "spins": "parallel", "J_meV": 0.14}, {"pair": "Co2–Co2", "distance_Å": 4.17, "neighbours": 3, "spins": "opposed", "J_meV": -2.56}, {"pair": "Co1–Co1", "distance_Å": 4.14, "neighbours": 6, "spins": "parallel", "J_meV": 0.24}, {"pair": "Co1–Co1", "distance_Å": 7.93, "neighbours": 6, "spins": "opposed", "J_meV": -2.57}]}, "structure": {"cell": {"a": 4.135, "c": 19.005}, "sites": [["Ti", "6c", 0, 0, 0.3843], ["Co", "3a", 0, 0, 0], ["Co", "6c", 0, 0, 0.2568], ["Ga", "6c", 0, 0, 0.1295]], "relaxed_in": "r²SCAN", "starting_structure": "a calculated one from the Alexandria database"}, "ground_state": {"method": "r²SCAN", "program": "dft", "energy_above_hull_meV_per_atom": 161, "magnetic_order": "antiferromagnetic"}, "notes_on_the_results": {"notes": ["In this calculation it is a metal. The moment on Ti (0.30 μB) counts as induced, and not as a spin. Induced moments are by Hirshfeld's partitioning. The spins of Co2 are given the atoms' own moments, by Hirshfeld's partitioning, since the DFT code's figure for the moment that turns with each is much smaller, or of the other sign. The magnons depend on that choice, and are rough.", "All of one atom's couplings add up to: Co1 +55.7, Co2 +25.3 meV. In such a sum each counts as positive where it favours this order. The model fades them out between 12 and 24 Å, and each sum is of the faded ones, though the chief couplings are given whole. In the model, parallel spins lie 21 meV per spin above this order, with the structure held.", "In the model this order is stable against every small turn, so no spiral, canting or other order lies lower.", "Moments this small change their size as they turn, which the model leaves out, so the temperatures may be wrong by a factor of two or more. Couplings that oppose this order cancel 38% of those that favour it. The Monte Carlo's figure is sensitive to errors in that share.", "The magnons are from linear spin-wave theory without anisotropy. The higher magnons would be broadened by the electrons' spin flips. The model holds these small moments at a fixed size, so its magnons may be far off.", "The response is on a k-mesh of 675 points, with a smearing of 0.1 eV.", "A metal's distant couplings converge slowly. In our test on 142 metals of up to 16 atoms, by the force theorem, a k-mesh 1.5 times as fine, with the couplings faded out by 36 Å, changed the mean-field temperature by a median 1%. It changed those stiffnesses and magnon speeds that we would give as values by a median 3%, and one in ten by over 14%, and it reversed the order's stability against small turns in 9 of the metals."]}, "run_times": {"this_property": ["r²SCAN single point (14 atoms, 100 k-points, spin-polarised, light settings): 14 s on 4 vCPUs (Intel Xeon).", "r²SCAN single point with exchange couplings (14 atoms, 675 k-points, spin-polarised): 18 min on 16 vCPUs (Intel Xeon).", "UppASD, classical Heisenberg Monte Carlo temperature scan with the model's ground state and spin waves (6 spins and 5,512 couplings per cell, supercells of some thousands of spins): 6.0 min on 4 vCPUs (AMD EPYC).", "Together these used 5.2 vCPU-hours."]}}